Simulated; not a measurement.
{"formula": "C16H11BrN2O3", "space_group": "P-1", "property": "orbital make-up of the electronic states", "method": {"name": "r²SCAN+rVV10, with Löwdin's projections of the states", "program": "our DFT code", "known_error": "In our tests on 61 crystals, our DFT code and VASP agreed within 0.05 eV on a centre and 1 point on a share nine times in ten, but another choice of orbitals often changes a share by 10 to 60% of itself, and typically moves a centre by 0.1 eV, or by 0.3 for an early metal's d and 0.7 for a metal's p."}, "notes": ["Our DFT code projects the states on free atoms' orbitals, made orthogonal by Löwdin's method, and our own script averages over energy, so counts and shares are approximate.", "A shell's centre is the mean energy of the middle 80% of its filled states, over all its element's atoms, and its marks are the means around their 10% and 90% points. Its count includes its share of the bonds, so a formally empty shell has one too.", "What a shell has below the lowest energy that is counted, as in the 2s bands of N, O and F, is left out, so its count can be short.", "Energies are from the valence-band top, and states are counted down to −12 eV. A shell may have gaps between its marks, so its centre is a mean and needn't be a level. Weight in a distant band can pull a mark far out, and the centre too.", "The shares of the highest filled and the lowest empty state are means over any states that are degenerate with them. Those within 0.3 eV can differ, since a flatter band nearby can outweigh that state.", "The rest of the states lies in shells that aren't named, such as most elements' outer s, or in no orbital, as between the atoms.", "These states are calculated without spin–orbit coupling, which would split Br 4p.", "The remaining notes are on the crystal's structure and ground state.", "In a crystal of molecules, the gap in r²SCAN+rVV10 was typically 35 to 45% narrower than by G₀W₀ in our tests."], "values": {"filled_shells": {"C 2p": {"electrons_per_atom": 2.7, "centre_eV": -5.04, "lower_mark_eV": -9.5, "upper_mark_eV": -1.1}, "H 1s": {"electrons_per_atom": 0.7, "centre_eV": -5.77, "lower_mark_eV": -9.6, "upper_mark_eV": -2.8}, "O 2p": {"electrons_per_atom": 4.3, "centre_eV": -4.37, "lower_mark_eV": -8.8, "upper_mark_eV": -1.7}, "N 2p": {"electrons_per_atom": 2.7, "centre_eV": -5.43, "lower_mark_eV": -9.6, "upper_mark_eV": -1.2}, "Br 4p": {"electrons_per_atom": 5.0, "centre_eV": -2.71, "lower_mark_eV": -5.8, "upper_mark_eV": -1.2}}, "shares_within_0.3_eV_of_the_valence_band_top_percent": {"C 2p": 64, "Br 4p": 15, "O 2p": 12, "N 2p": 6, "H 1s": 2, "the rest": 1}, "shares_within_0.3_eV_of_the_conduction_band_bottom_percent": {"O 2p": 40, "C 2p": 30, "N 2p": 25, "the rest": 3}, "shares_of_the_highest_filled_state_percent": {"C 2p": 67, "O 2p": 12, "Br 4p": 12, "N 2p": 5, "H 1s": 3, "the rest": 1}, "shares_of_the_lowest_empty_state_percent": {"O 2p": 43, "N 2p": 28, "C 2p": 26, "the rest": 3}}, "structure": {"cell": {"a": 8.518, "b": 9.781, "c": 9.833, "alpha": 112.76, "beta": 108.04, "gamma": 101.73}, "sites": [["C", "2i", 0.0356, 0.1062, 0.2096], ["C", "2i", 0.0525, 0.2611, 0.5865], ["C", "2i", 0.0561, 0.5162, 0.3425], ["C", "2i", 0.0814, 0.8593, 0.152], ["C", "2i", 0.0942, 0.4247, 0.6766], ["C", "2i", 0.0992, 0.2247, 0.9275], ["C", "2i", 0.1064, 0.2763, 0.2832], ["C", "2i", 0.1482, 0.9794, 0.8681], ["C", "2i", 0.1583, 0.0265, 0.2177], ["C", "2i", 0.185, 0.1978, 0.5991], ["C", "2i", 0.2155, 0.1428, 0.9384], ["C", "2i", 0.2712, 0.5244, 0.78], ["C", "2i", 0.3396, 0.1233, 0.2836], ["C", "2i", 0.3616, 0.2977, 0.7008], ["C", "2i", 0.3907, 0.2857, 0.3508], ["C", "2i", 0.4036, 0.4604, 0.7911], ["H", "2i", 0.0854, 0.816, 0.4952], ["H", "2i", 0.1325, 0.5445, 0.2792], ["H", "2i", 0.1483, 0.5715, 0.4715], ["H", "2i", 0.1477, 0.3526, 0.9738], ["H", "2i", 0.1513, 0.0708, 0.5271], ["H", "2i", 0.236, 0.9138, 0.8732], ["H", "2i", 0.3047, 0.6514, 0.8511], ["H", "2i", 0.3576, 0.2076, 0.9986], ["H", "2i", 0.466, 0.2497, 0.7076], ["H", "2i", 0.4585, 0.4627, 0.1297], ["H", "2i", 0.4706, 0.639, 0.5958], ["O", "2i", 0.0129, 0.6537, 0.7237], ["O", "2i", 0.1637, 0.6401, 0.0749], ["O", "2i", 0.292, 0.8221, 0.3303], ["N", "2i", 0.189, 0.768, 0.187], ["N", "2i", 0.2759, 0.3627, 0.3543], ["Br", "2i", 0.4835, 0.9611, 0.7433]], "relaxed_in": "r²SCAN+rVV10", "starting_structure": "a measured one from the Crystallography Open Database"}, "ground_state": {"method": "r²SCAN+rVV10", "program": "our DFT code", "energy_above_hull_meV_per_atom": 383, "magnetic_order": "none"}, "run_times": {"this_property": ["Our DFT code, r²SCAN+rVV10 single point with density of states (66 atoms, 36 k-points, 392-point k-mesh for the density of states): 6.0 min on 16 vCPUs (Intel Xeon)."]}}